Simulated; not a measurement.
{"reaction": "Ge(NMe2)4 → Ge(NMe2)3 + NMe2", "what": "Loss of NMe2 from tetrakis(dimethylamino)germane as a radical, in the gas", "ligands": {"NMe2": "dimethylamido"}, "about": "Each species is calculated as one uncharged molecule in vacuum, in its lowest form found, whatever its form in a real solid, liquid or vapour. Molecules are chosen to fill series, and some have never been made.", "series": ["Loss of NMe2 from M(NMe2)4 as a radical, in the gas", "Loss of X from Ge(NMe2)3X as a radical, in the gas", "Loss of X from GeX4 as a radical, in the gas", "Loss of NMe2 from Ge(NMe2)3Z as a radical, in the gas", "Loss of NMe2 from Ge(NMe2)Z3 as a radical, in the gas", "Loss of NMe2 from Ge(NMe2)ₙMe₄₋ₙ as a radical, in the gas", "Loss of NMe2 from Ge(NMe2)ₙ(OH)₄₋ₙ as a radical, in the gas", "Loss of NMe2 from Ge(NMe2)ₙ(NH2)₄₋ₙ as a radical, in the gas", "Loss of NMe2 from Ge(NMe2)ₙ(OiPr)₄₋ₙ as a radical, in the gas", "Loss of NMe2 from Ge(NMe2)ₙCl₄₋ₙ as a radical, in the gas", "Loss of NMe2 from Ge(NMe2)ₙH₄₋ₙ as a radical, in the gas", "Loss of NMe2 from Ge(NMe2)ₙ as a radical, in the gas"], "method": {"program": "The DFT code, in Gaussian basis sets, with all electrons and scalar relativity (X2C).", "structures": "Shapes, conformers and spins were searched with the learned potential OrbMol-v2. The lowest few of each spin were then relaxed in PBE0-D3(BJ), which also gave the harmonic vibrations. That used x2c-TZVPPall on C and H, and the energies' basis on other atoms.", "energies": "Single points on those structures, each with a search for lower electronic states, in x2c-TZVPPall (quadruple zeta from K on) with added diffuse functions, and with no counterpoise correction. Open shells are unrestricted, and so is a singlet where that lowers it. Each species has the spin that is lowest in ωB97M-V, which is the main method. ωB97M(2) is a double hybrid.", "CCSD(T)": "On restricted Hartree–Fock orbitals, in x2c-TZVPPall, plus MP2's change on going to x2c-QZVPPall with added diffuse functions. Hf to Hg instead have cc-pwCVTZ-PP and cc-pwCVQZ-PP, with core potentials. The valence is correlated, with any shells just under it, and the rest is frozen. It isn't extrapolated to a complete basis.", "thermal_terms": "An ideal gas at 1 bar, of rigid rotors with PBE0-D3(BJ)'s unscaled harmonic vibrations. The entropy of modes under about 100 cm⁻¹ is damped by Grimme's formula. Only one conformer counts, so entropies and free energies of floppy molecules are rough. All the methods share these terms, and the spin–orbit shift.", "charges_and_bond_orders": "Intrinsic charges and spin populations come from the DFT code's own form of intrinsic atomic orbitals, and bond orders are Wiberg–Mayer indices in similar orbitals.", "spin_orbit_coupling": "Only degenerate radicals' first-order lowering is counted, from their PBE0 orbitals, or for a free atom from the DFT code's built-in PBE atom."}, "check_against_measurements": "This reaction counts as unchecked, as the check had too few cases like it. On 36 measured main-group bond enthalpies (nearly all to H, halogens or alkyls, and none of them to Ga or In), ωB97M-V is off by a mean of 10 kJ/mol (3.1%), and passes the marks that were set beforehand.", "check_of_the_search": "Of 139 random reactions that were searched again, with 2.5 times the effort and other random starts, 0 of 263 species and 2 of 32 saddles came out over 4 kJ/mol lower. The largest fall in a barrier was 41 kJ/mol (13%). The reaction enthalpies moved by a mean of 0.1 kJ/mol (0.04%). That leaves out 1 whose repeat hadn't ended.", "products_less_reactants": {"enthalpy_at_298_K_kJ_per_mol": {"ωB97M-V": 305.3, "PBE0-D3(BJ)": 283.3, "r²SCAN-D4": 257.6, "ωB97M(2)": 313.8, "CCSD(T)": 316.0}, "agreement": "The 5 values agree on its sign. They span 58 kJ/mol, or 19% of ωB97M-V's.", "its_parts_kJ_per_mol": {"ωB97M-V electronic energy": 320.0, "spin–orbit shift": 0.0, "PBE0-D3(BJ) zero-point energy": -17.7, "heating to 298 K": 3.0}, "PBE0-D3(BJ)_entropy_at_298_K_J_per_mol_K": 213, "ωB97M-V_Gibbs_energy_at_1_bar_kJ_per_mol": {"298 K": 242, "500 K": 198, "700 K": 155}, "D3(BJ)_dispersion's_part_of_PBE0's_value_kJ_per_mol": 25.6}, "the_broken_bond_in_PBE0-D3(BJ)": {"ligand": "NMe2", "distances_Å": {"Ge–N": 1.831}, "bond_order": 0.82, "relaxed_force_constant_N_per_m": 309, "ligand's_intrinsic_charge_e": -0.33, "ligand's_Bader_charge_e": -0.55, "electronic_energy_to_part_the_unrelaxed_fragments_kJ_per_mol": 322, "their_relaxation_afterwards_kJ_per_mol": {"the rest": -23, "the ligand": -1}}, "ceilings_on_the_rate": {"method": "A rough ceiling, as no path was searched: the equilibrium constant, times the rate at which the two products would rejoin if every collision of hard spheres 5 Å across did so, and at most kT/h. A barrier to rejoining, a change of spin or the need to line up makes the real rate lower, perhaps by powers of ten. It's the forward rate alone, in the high-pressure limit, so a small molecule at a reactor's pressure can be far slower, and a surface far faster. The rates aren't checked against measurements, and an error of 10 kJ/mol changes one 8-fold at 300 °C. The methods share their entropies, whose error can be tenfold too, and isn't in the spread.", "200 °C": {"log10_of_the_rate_per_s": {"ωB97M-V": -12.7, "PBE0-D3(BJ)": -10.3, "r²SCAN-D4": -7.4, "ωB97M(2)": -13.6, "CCSD(T)": -13.9}, "spread_across_methods_in_powers_of_ten": 6.4, "in_ωB97M-V": {"set_by": "the products' parting", "ΔH_kJ_per_mol": 304, "log10_of_the_prefactor_of_exp(−ΔH/RT)_per_s": 20.9}}, "300 °C": {"log10_of_the_rate_per_s": {"ωB97M-V": -6.8, "PBE0-D3(BJ)": -4.8, "r²SCAN-D4": -2.5, "ωB97M(2)": -7.6, "CCSD(T)": -7.8}, "spread_across_methods_in_powers_of_ten": 5.3, "in_ωB97M-V": {"set_by": "the products' parting", "ΔH_kJ_per_mol": 303, "log10_of_the_prefactor_of_exp(−ΔH/RT)_per_s": 20.8}}, "400 °C": {"log10_of_the_rate_per_s": {"ωB97M-V": -2.7, "PBE0-D3(BJ)": -1.0, "r²SCAN-D4": 1.0, "ωB97M(2)": -3.4, "CCSD(T)": -3.6}, "spread_across_methods_in_powers_of_ten": 4.5, "in_ωB97M-V": {"set_by": "the products' parting", "ΔH_kJ_per_mol": 302, "log10_of_the_prefactor_of_exp(−ΔH/RT)_per_s": 20.7}}}, "species": [{"species": "Ge(NMe2)4", "name": "tetrakis(dimethylamino)germane", "formula": "C8H24GeN4", "spin": "singlet", "starts_relaxed": {"by the learned potential": 32, "by DFT, until clearly higher": 2}, "in_PBE0-D3(BJ)": {"bonds_to_the_centre": [{"ligand": "NMe2", "count": 4, "distances_Å": {"Ge–N": 1.83}, "bond_order": 0.82, "relaxed_force_constant_N_per_m": 310, "ligand's_intrinsic_charge_e": -0.33}], "angles_degrees": {"N–Ge–N": [105, 118]}, "centre's_charge_e": {"intrinsic": 1.3, "Bader": 2.19}, "dipole_moment_D": 0.01, "highest_filled_level_eV": -5.77, "orbital_gap_eV": 5.52, "zero_point_energy_kJ_per_mol": 865.4, "entropy_at_298_K_J_per_mol_K": 573, "strongest_harmonic_infrared_bands_[cm⁻¹,km/mol]": [[590, 142], [995, 458], [1236, 250], [2965, 762], [3020, 445]], "atoms_Å": "Ge 0.000 0.000 0.000; C 0.221 2.249 1.682; N 0.792 0.969 1.336; C 2.233 0.969 1.415; H 0.631 3.072 1.077; H 0.426 2.486 2.734; H -0.860 2.239 1.543; H 2.637 0.014 1.079; H 2.558 1.129 2.451; H 2.690 1.762 0.804; C 0.547 -2.557 -1.049; N 0.839 -1.627 0.015; C 1.029 -2.286 1.285; H 0.336 -2.025 -1.978; H -0.319 -3.199 -0.825; H 1.404 -3.219 -1.225; H 1.916 -2.932 1.252; H 1.175 -1.555 2.080; H 0.175 -2.922 1.565; C -0.561 1.810 -2.085; N 0.159 0.614 -1.717; C 1.453 0.534 -2.351; H -0.794 1.801 -3.157; H -1.500 1.878 -1.536; H 0.014 2.728 -1.885; H 1.341 0.448 -3.439; H 2.001 -0.341 -1.999; H 2.076 1.421 -2.157; C -2.219 -0.222 1.719; N -1.792 0.044 0.366; C -2.703 -0.494 -0.615; H -1.476 0.132 2.434; H -2.384 -1.295 1.907; H -3.164 0.294 1.929; H -2.317 -0.341 -1.624; H -3.677 0.006 -0.545; H -2.880 -1.572 -0.483"}}, {"species": "Ge(NMe2)3", "name": "tris(dimethylamido)germanium", "formula": "C6H18GeN3", "spin": "doublet", "⟨S²⟩_in_ωB97M-V": 0.757, "starts_relaxed": {"by the learned potential": 32, "by DFT, until clearly higher": 1}, "in_PBE0-D3(BJ)": {"bonds_to_the_centre": [{"ligand": "NMe2", "count": 3, "distances_Å": {"Ge–N": 1.858}, "bond_order": 0.9, "relaxed_force_constant_N_per_m": 247, "ligand's_intrinsic_charge_e": -0.27}], "angles_degrees": {"N–Ge–N": [105]}, "centre's_charge_e": {"intrinsic": 0.8, "Bader": 1.46}, "centre's_intrinsic_spin_population": 0.47, "dipole_moment_D": 0.06, "highest_filled_level_eV": -4.84, "orbital_gap_eV": 2.62, "zero_point_energy_kJ_per_mol": 644.9, "entropy_at_298_K_J_per_mol_K": 507, "strongest_harmonic_infrared_bands_[cm⁻¹,km/mol]": [[984, 304], [1237, 130], [2961, 371], [2970, 409], [3021, 236]], "atoms_Å": "Ge 0.000 0.000 0.000; C 1.467 -2.336 -0.831; N 0.511 -1.324 -1.198; C 0.576 -0.965 -2.593; H 2.510 -2.037 -1.021; H 1.364 -2.580 0.226; H 1.283 -3.248 -1.414; H -0.145 -0.178 -2.822; H 0.332 -1.833 -3.218; H 1.570 -0.608 -2.901; C -0.430 -0.677 2.765; N 0.504 -0.639 1.670; C 1.859 -0.383 2.091; H -0.461 0.261 3.341; H -0.145 -1.473 3.465; H -1.431 -0.890 2.394; H 2.211 -1.192 2.743; H 2.529 -0.337 1.229; H 1.967 0.559 2.649; C -2.592 -0.682 -1.055; N -1.858 -0.044 0.007; C -2.542 1.098 0.559; H -2.039 -1.545 -1.424; H -2.801 -0.011 -1.902; H -3.561 -1.031 -0.676; H -1.939 1.569 1.339; H -3.490 0.787 1.014; H -2.775 1.867 -0.192"}}, {"species": "NMe2", "name": "dimethylaminyl radical", "formula": "C2H6N", "smiles": "C[N]C", "spin": "doublet", "⟨S²⟩_in_ωB97M-V": 0.754}], "run_times": ["search over shapes, conformers and spins, with the learned potential OrbMol-v2, 3 runs (9 to 37 atoms): 11 to 280 s each on 4 vCPUs (AMD EPYC, Intel Xeon).", "PBE0-D3(BJ) relaxations and vibrations, in the DFT code, 2 runs (28 to 37 atoms): 199 to 274 s each on 16 vCPUs (AMD EPYC).", "single points in four functionals, with PBE0's charges and bond orders, in the DFT code, 2 runs (28 to 37 atoms): 60 to 143 s each on 16 vCPUs (AMD EPYC).", "PBE0-D3(BJ) relaxations and vibrations, in the DFT code (9 atoms): 16 s on 4 vCPUs (AMD EPYC).", "single points in four functionals, with PBE0's charges and bond orders, in the DFT code (9 atoms): 31 s on 4 vCPUs (AMD EPYC).", "CCSD(T) in a triple-zeta basis, and MP2 in a quadruple-zeta one, in the DFT code, 2 runs (28 to 37 atoms): 75 to 80 s each on one H200.", "CCSD(T) in a triple-zeta basis, and MP2 in a quadruple-zeta one, in the DFT code (9 atoms): 28 s on 8 vCPUs (AMD EPYC).", "PBE0-D3(BJ) single points of the two unrelaxed fragments, in the DFT code (28 atoms): 8 s on 8 vCPUs (AMD EPYC)."]}